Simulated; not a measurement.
{"formula": "La4N2Te2Se", "space_group": "C2/m", "property": "Seebeck coefficient against doping and temperature", "of": {"carriers": "holes"}, "method": {"name": "Boltzmann equation at a constant relaxation time, on r²SCAN's bands with spin–orbit coupling and without rVV10", "program": "The DFT code and BoltzTraP2 26.3.1", "known_error": "In our tests on 18 doped crystals with gaps under 1 eV in r²SCAN, it missed 76 measured coefficients by 24 μV/K in the median, and nine in ten by under 100."}, "notes": ["BoltzTraP2 interpolated the bands from 297 k-points that symmetry leaves distinct, and misses further points near the edges by about 1 meV.", "Each mass is that of one parabolic band with as many holes and the same conductivity or Seebeck coefficient. Those are of the holes alone, and count the undoped crystal's own among them.", "The values without an axis are for grains of all orientations side by side. In so low a symmetry the axes are the conductivity's principal ones, which are found anew at each doping and temperature.", "While one sign of carrier conducts, the coefficient depends on how the relaxation time changes with energy, and not on its length. The second set of values has scattering in proportion to the density of states, which in doped crystals missed measurements by more, nearly always falling short, and sometimes had the wrong sign.", "Doping only moves the Fermi level in the static crystal's bands, which is crude at 10²¹ per cm³. Phonon drag and polarons are left out, and whether the crystal can be so doped or so heated isn't calculated.", "The remaining notes are on the crystal's structure and ground state.", "Without spin–orbit coupling, a narrow gap in r²SCAN+rVV10 of a compound of Sb, Te, Hg or Tl can be too wide as well as too narrow."], "caution": "Some of these results are doubtful; see the notes after them.", "values": {"net_doping_per_cm3": [1e+18, 1e+19, 1e+20, 1e+21], "seebeck_coefficient_microvolt_per_K": {"300 K": [468, 275, 119, 40], "600 K": [587, 392, 211, 80], "900 K": [335, 457, 274, 117]}, "seebeck_coefficient_with_scattering_by_density_of_states_microvolt_per_K": {"300 K": [393, 203, 57, -3], "600 K": [497, 301, 121, 5], "900 K": [364, 363, 178, 28]}, "seebeck_coefficient_by_axis_microvolt_per_K": {"best conducting": {"300 K": [468, 276, 115, 24], "600 K": [574, 377, 192, 53], "900 K": [592, 437, 246, 82]}, "second": {"300 K": [465, 273, 115, 71], "600 K": [578, 381, 199, 128], "900 K": [-95, 447, 259, 170]}, "third": {"300 K": [470, 282, 166, 30], "600 K": [672, 480, 303, 68], "900 K": [510, 520, 358, 105]}}, "conductivity_over_relaxation_time_1e18_per_ohm_m_s": {"300 K": [0.043, 0.42, 3.7, 23], "600 K": [0.034, 0.33, 3.1, 20], "900 K": [0.045, 0.26, 2.4, 17]}, "conductivity_over_relaxation_time_by_axis_1e18_per_ohm_m_s": {"best conducting": {"300 K": [0.083, 0.82, 7.2, 33], "600 K": [0.063, 0.62, 5.6, 28], "900 K": [0.061, 0.43, 4.0, 23]}, "second": {"300 K": [0.033, 0.33, 2.8, 22], "600 K": [0.025, 0.25, 2.2, 19], "900 K": [0.047, 0.18, 1.7, 18]}, "third": {"300 K": [0.011, 0.11, 0.99, 14], "600 K": [0.013, 0.13, 1.4, 13], "900 K": [0.027, 0.16, 1.6, 11]}}, "undoped_seebeck_coefficient_microvolt_per_K": {"600 K": 49, "900 K": -8}, "undoped_seebeck_coefficient_with_scattering_by_density_of_states_microvolt_per_K": {"600 K": 397, "900 K": 125}, "undoped_seebeck_coefficient_by_axis_microvolt_per_K": {"best conducting": {"600 K": -690, "900 K": -440}, "second": {"600 K": 837, "900 K": 604}, "third": {"600 K": 430, "900 K": 350}}, "undoped_conductivity_over_relaxation_time_1e18_per_ohm_m_s": {"600 K": 0.0012, "900 K": 0.037}, "undoped_conductivity_over_relaxation_time_by_axis_1e18_per_ohm_m_s": {"best conducting": {"600 K": 0.0016, "900 K": 0.061}, "second": {"600 K": 0.0012, "900 K": 0.033}, "third": {"600 K": 0.00065, "900 K": 0.017}}, "undoped_carriers_of_each_sign_per_cm3": {"600 K": 1.9e+16, "900 K": 7.2e+17}, "fermi_level_below_the_valence_band_top_eV": {"300 K": [-0.07, -0.01, 0.08, 0.26], "600 K": [-0.22, -0.1, 0.04, 0.24], "900 K": [-0.37, -0.22, -0.03, 0.2]}, "conductivity_mass_in_electron_masses": {"300 K": [0.66, 0.67, 0.77, 1.2], "600 K": [0.84, 0.85, 0.92, 1.4], "900 K": [1.1, 1.1, 1.2, 1.6]}, "seebeck_mass_in_electron_masses": {"300 K": [0.82, 0.84, 0.96, 1.3], "600 K": [1.0, 1.1, 1.1, 1.4], "900 K": [1.2, 1.2, 1.3, 1.4]}, "highest_power_factor_over_relaxation_time_1e10_W_per_m_K2_s": {"300 K": 6.0, "600 K": 16, "900 K": 26}, "doping_at_that_power_factor_per_cm3": {"300 K": 4e+20, "600 K": 4e+20, "900 K": 5e+20}, "seebeck_coefficient_at_that_power_factor_microvolt_per_K": {"300 K": 70, "600 K": 133, "900 K": 156}, "with_a_coefficient_of_at_least_100_microvolt_per_K": {"highest_power_factor_over_relaxation_time_1e10_W_per_m_K2_s": {"300 K": 5.3}, "doping_at_that_power_factor_per_cm3": {"300 K": 2e+20}, "seebeck_coefficient_at_that_power_factor_microvolt_per_K": {"300 K": 100}}, "gap_of_these_bands_eV": 0.9}, "structure": {"cell": {"a": 16.084, "b": 4.196, "c": 7.754, "beta": 110.34}, "sites": [["La", "4i", 0.2117, 0, 0.155], ["La", "4i", 0.4591, 0, 0.2396], ["N", "4i", 0.3265, 0, 0.0234], ["Te", "4i", 0.1318, 0, 0.5354], ["Se", "2a", 0, 0, 0]], "relaxed_in": "r²SCAN+rVV10", "starting_structure": "a calculated one from the Alexandria database"}, "ground_state": {"method": "r²SCAN+rVV10", "program": "dft", "energy_above_hull_meV_per_atom": 5, "magnetic_order": "none"}, "notes_on_the_results": {"notes": ["The undoped crystal's own electrons and holes change the coefficient by 10 μV/K or more up to 10¹⁸ per cm³ at 900 K, and the second set's often at heavier doping and lower temperature too. Those values hang on the gap, and on giving electrons and holes the same relaxation time. r²SCAN usually makes a gap too narrow. HSE06 gives these bands a gap of 1.21 eV.", "The bands have a gap of 0.90 eV, against a gap of 1.00 eV without spin–orbit coupling. r²SCAN puts empty f bands too low and filled ones too high, so these results would be unreliable if the narrow f bands of La lay near a band edge, which this calculation doesn't tell.", "Within 0.3 eV of their top, the valence bands have maxima at Γ (one valley), at a point near k = (0.35, 0, 0.37) (2 valleys, 0.17 eV lower) and at the zone-boundary point k = (0, 0, 0.5) (one valley, 0.30 eV lower). Here k is in the reciprocal axes of the conventional cell. Valleys with a barrier of under 15 meV between them count as one.", "The undoped values hang on the gap, and the coefficient above all on the assumption that electrons and holes have the same relaxation time. At 900 K the two sets disagree even in its sign, so the bands alone don't settle it. At 600 K they hold only for a perfect crystal, since a real one's defects can outnumber so few carriers. At 300 K the gap is too wide for the sums to give them.", "The highest power factor is sought among the dopings of 10¹⁷ to 10²¹ per cm³ that give the coefficient the carriers' own sign, and leave the Fermi level within 0.5 eV of the gap. At 300 K its coefficient is under 100 μV/K in size, so the carriers' own conduction of heat would leave a poor thermoelectric."]}, "run_times": {"this_property": ["r²SCAN single point, 2 runs (9 atoms): 9 s (36 k-points) and 20 s (160 k-points) on 4 vCPUs (AMD EPYC).", "r²SCAN single point with band energies (9 atoms, 96 k-points, bands at 178 k-points): 14 s on 16 vCPUs (AMD EPYC).", "r²SCAN single point with band energies (9 atoms, 96 k-points, bands at 29 k-points): 19 s on 4 vCPUs (AMD EPYC).", "r²SCAN+SOC single point with band energies, 3 runs (9 atoms, 80 k-points): from 14 s (bands at 50 k-points) to 76 s (bands at 145 k-points) on 16 vCPUs, summing to 1.9 min.", "BoltzTraP2, band interpolation and Boltzmann transport (9 atoms, 7 bands, 297 irreducible k-points): 4 s on 4 vCPUs (AMD EPYC).", "BoltzTraP2, band interpolation and search for valleys (9 atoms, 7 bands, 297 irreducible k-points): 3 s on 4 vCPUs (AMD EPYC).", "Together these used 38 vCPU-minutes."]}}